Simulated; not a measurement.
{"formula": "Ba2Ca(HPO4)2(H2PO4)2", "space_group": "P2_1/c", "property": "surface energy and band edges", "of": {"face": "(0 1 0)", "termination": "H, with O at 0.44 Å, O at 0.79 Å, PO at 1.24 Å and H at 1.45 Å beneath it as cut"}, "method": {"name": "r²SCAN on a slab, with HSE06 for the band edges that are marked so", "program": "dft", "known_error": "In our tests on ten faces, ionisation energies were on average 0.4 eV off in HSE06 and 0.8 in r²SCAN, and up to 1.1 and 1.7 too low (MgO), and seven faces' affinities 0.3 and 0.4 eV off on average, and up to 0.9 and 1.2; the surface energy is untested."}, "notes": ["The band edges are the crystal's own, and leave out the face's states in the gap.", "The cut isn't flat, but goes round some atoms.", "The cut breaks 6.0 Ba–O (2.68 to 2.76 Å) and 3.0 Ca–O (2.36 Å) bonds per nm², besides 3.0 H···O (1.63 Å) hydrogen bonds, for the two new faces together.", "The slab is bare and stoichiometric. A learned potential (PET-OMat) chose its cut and starting positions, from which r²SCAN relaxed it, with its middle held. A reconstruction may have been missed.", "The remaining notes are on the crystal's structure and ground state.", "The gap in r²SCAN is typically 20 to 30% too narrow, by our tests."], "caution": "Some of these results are doubtful; see the notes after them.", "values": {"surface_energy_J_per_m2": 0.47, "ionisation_energy_eV": 7.36, "electron_affinity_eV": 1.06, "ionisation_energy_hse06_eV": 8.19, "electron_affinity_hse06_eV": 0.77, "gap_at_face_eV": 5.81, "filled_surface_states_above_valence_top_eV": 0.26, "empty_surface_states_below_conduction_bottom_eV": 0.22, "tensile_surface_stress_averaged_over_directions_N_per_m": 0.4, "outer_atoms_move_out_from_slab_middle_A": {"H": -0.52}}, "structure": {"cell": {"a": 5.496, "b": 10.204, "c": 12.369, "beta": 100.5}, "sites": [["Ba", "4e", 0.1383, 0.1552, 0.3227], ["Ca", "2a", 0, 0, 0], ["H", "4e", 0.2964, 0.5344, 0.0645], ["H", "4e", 0.3847, 0.6737, 0.757], ["H", "4e", 0.4367, 0.1844, 0.063], ["P", "4e", 0.2361, 0.6943, 0.9457], ["P", "4e", 0.414, 0.0071, 0.7984], ["O", "4e", 0.0749, 0.7278, 0.5087], ["O", "4e", 0.1613, 0.6941, 0.822], ["O", "4e", 0.1812, 0.0078, 0.8476], ["O", "4e", 0.2425, 0.5458, 0.9818], ["O", "4e", 0.3614, 0.0562, 0.1279], ["O", "4e", 0.374, 0.5604, 0.1861], ["O", "4e", 0.4732, 0.1578, 0.782], ["O", "4e", 0.4828, 0.2378, 0.5209]], "relaxed_in": "r²SCAN", "starting_structure": "a measured one from the Crystallography Open Database", "slab": {"atoms": 116, "thickness_A": 20.4, "surface_cell": {"a": 5.5, "b": 12.37, "gamma": 79.5}}}, "ground_state": {"method": "r²SCAN", "program": "dft", "energy_above_hull_meV_per_atom": 0, "magnetic_order": "none"}, "notes_on_the_results": {"notes": ["The lowest of the face's empty states lies only 1.29 eV under the vacuum level, and so may reach well outside the face.", "The gap is wider than any in our tests, so the band edges may be off by more than in those."]}, "run_times": {"this_property": ["The learned potential PET-OMat, first guess at the structure, which DFT may not use (58 atoms): 15 s on 4 vCPUs (AMD EPYC).", "The learned potential PET-OMat, screening and relaxations of candidate slabs, 4 runs: from 7.0 min (at most 128 atoms, 1 face) to 25 min (at most 200 atoms, 7 faces) on 16 vCPUs, summing to 58 min.", "r²SCAN relaxation in a fixed cell, 8 runs (cell with vacuum): from 31 s (58 atoms, 6 k-points, 7 steps) to 88 s (174 atoms, 3 k-points, 10 steps) on 16 vCPUs (AMD EPYC), summing to 7.3 min.", "r²SCAN single point, 13 runs: from 17 s (58 atoms, 32 k-points) to 96 s (174 atoms, 8 k-points, cell with vacuum) on 16 vCPUs, summing to 8.4 min.", "r²SCAN single point (58 atoms, 3 k-points, cell with vacuum): 34 s on 4 vCPUs (Intel Xeon).", "r²SCAN single point with band energies, 5 runs: from 8 s (58 atoms, 12 k-points, bands at 1 k-point) to 4.2 min (174 atoms, 8 k-points, bands at 22 k-points, cell with vacuum) on 16 vCPUs (AMD EPYC), summing to 12 min.", "r²SCAN single point with band energies (58 atoms, 8 k-points, bands at 1 k-point): 36 s on 4 vCPUs (Intel Xeon).", "HSE06 single point with band energies (58 atoms, 8 k-points, bands at 1 k-point): 28 s on 32 vCPUs (Intel Xeon).", "HSE06 single point, 3 runs (3 k-points, cell with vacuum): from 47 s (58 atoms) to 2.1 min (116 atoms) on 16 vCPUs (AMD EPYC), summing to 5.0 min.", "Together these used 25 vCPU-hours.", "These runs were for 4 cuts of its faces together."]}}